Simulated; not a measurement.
{"formula": "Ca2Cu5Au12", "space_group": "R-3m", "property": "plasma frequency and Fermi velocity", "method": {"name": "r²SCAN", "program": "The DFT code and BoltzTraP2 26.3.1", "known_error": "In our tests on 28 metals, its plasma frequencies missed the measured ones by 13% in the median and were mostly too high, most of all in the magnets Fe and FeSn, at 1.7 and 2.6 times the measured."}, "notes": ["BoltzTraP2 interpolated the bands from 3560 irreducible k-points. The sums over the Fermi surface are at 300 K, without spin–orbit coupling. The plasma frequency is Drude's, unscreened. All electrons are taken to have one mean free path λ, which isn't calculated. Correlations that make electrons heavier are left out."], "structure": {"cell": {"a": 9.215, "c": 13.81}, "sites": [["Ca", "6c", 0, 0, 0.3406], ["Cu", "6c", 0, 0, 0.0922], ["Cu", "9d", 0.5, 0, 0.5], ["Au", "18f", 0.3039, 0, 0], ["Au", "18h", 0.1554, 0.8446, 0.1797]], "relaxed_in": "r²SCAN", "starting_structure": "a calculated one from the Alexandria database"}, "values": {"plasma_frequency_eV": 5.47, "rms_fermi_velocity_1e5_m_per_s": 8.63, "resistivity_times_mean_free_path_1e-16_ohm_m2": 15.0, "lowest_plasma_frequency_eV": 4.7, "highest_plasma_frequency_eV": 6.74, "resistivity_times_mean_free_path_along_best_axis_1e-16_ohm_m2": 10.6, "resistivity_times_mean_free_path_along_worst_axis_1e-16_ohm_m2": 18.9}, "ground_state": {"method": "r²SCAN", "program": "dft", "energy_above_hull_meV_per_atom": 44, "magnetic_order": "none"}, "notes_on_the_results": {"notes": ["The plasma frequency is 4.70 eV in the ab plane and 6.74 along c, with a root mean square of 5.47. On their own k-mesh, these sums have 0.27 states per eV and atom at the Fermi level.", "The resistivity times λ is 18.9 × 10⁻¹⁶ Ω m² in the ab plane and 10.6 along c, with a harmonic mean of 15.0."]}, "run_times": {"this_property": ["r²SCAN single point with band energies, 18 runs (19 atoms, 175 k-points): from 16 s (bands at 31 k-points) to 4.4 min (bands at 594 k-points) on 16 vCPUs, summing to 32 min.", "BoltzTraP2, band interpolation and Boltzmann transport, 5 runs (19 atoms, 6 bands): from 4 s (31 irreducible k-points) to 11 s (1,243 irreducible k-points) on 4 vCPUs (AMD EPYC), summing to 38 s.", "BoltzTraP2, band interpolation and Boltzmann transport (19 atoms, 6 bands, 3,560 irreducible k-points): 55 s on 32 vCPUs (Intel Xeon).", "Together these used 8.9 vCPU-hours."]}}